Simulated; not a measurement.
{"formula": "LiTaRuSi", "space_group": "F-43m", "property": "band gap", "method": {"name": "HSE06, without phonons or spin–orbit coupling, but for the values that name the coupling", "program": "dft", "known_error": "In our tests on 13 compounds of Ru, Rh or Os without moments, to which it gave under 2.3 eV, HSE06's gap was always wider than the measured one, by 0.35 eV on average."}, "notes": ["HSE06's band edges were sought on its k-mesh, at points where the ground state's bands lie at or near their edges, and where its own levels pointed to a narrower gap. So a place that symmetry doesn't fix is usually taken from those bands, and is only rough.", "The change that spin–orbit coupling makes to the gap is from HSE06 made self-consistent with it.", "Coordinates of k are in the reciprocal axes of the conventional cell."], "values": {"band_gap_eV": 1.13, "gap_type": "indirect", "valence_top_at": "L", "conduction_bottom_at": "X", "least_direct_gap_eV": 2.25, "least_direct_gap_at": "near k = (0.87, 0.47, 0)", "band_gap_with_spin_orbit_eV": 1.13, "least_direct_gap_with_spin_orbit_eV": 2.05}, "structure": {"cell": {"a": 6.008}, "sites": [["Li", "4a", 0, 0, 0], ["Ta", "4c", 0.25, 0.25, 0.25], ["Ru", "4b", 0.5, 0.5, 0.5], ["Si", "4d", 0.75, 0.75, 0.75]], "relaxed_in": "r²SCAN", "starting_structure": "a calculated one from the Open Quantum Materials Database"}, "ground_state": {"method": "r²SCAN", "program": "dft", "energy_above_hull_meV_per_atom": 0, "band_gap_eV": 0.74, "band_gap_with_spin_orbit_eV": 0.72, "magnetic_order": "none"}, "run_times": {"this_property": ["HSE06 single point with band energies, 2 runs (4 atoms): 3 s (4×4×4 k-mesh, bands at 1 k-point) and 12 s (7×7×7 k-mesh, bands at 6 k-points) on 16 vCPUs (Intel Xeon).", "HSE06+SOC single point with band energies (4 atoms, 4×4×4 k-mesh, bands at 1 k-point): 18 s on 16 vCPUs (Intel Xeon).", "Together these used 8.8 vCPU-minutes."]}}